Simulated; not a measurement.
{"formula": "La6As3P2Te", "space_group": "C2/m", "property": "plasma frequency and Fermi velocity", "method": {"name": "r²SCAN+rVV10", "program": "The DFT code and BoltzTraP2 26.3.1", "known_error": "In our tests on 28 metals, its plasma frequencies missed the measured ones by 13% in the median and were mostly too high, most of all in the magnets Fe and FeSn, at 1.7 and 2.6 times the measured."}, "notes": ["BoltzTraP2 interpolated the bands from 457 irreducible k-points. The sums over the Fermi surface are at 300 K, without spin–orbit coupling. The plasma frequency is Drude's, unscreened. All electrons are taken to have one mean free path λ, which isn't calculated. Correlations that make electrons heavier are left out."], "values": {"plasma_frequency_eV": 2.7, "rms_fermi_velocity_1e5_m_per_s": 6.23, "resistivity_times_mean_free_path_1e-16_ohm_m2": 42.9, "lowest_plasma_frequency_eV": 2.42, "highest_plasma_frequency_eV": 2.91, "resistivity_times_mean_free_path_along_best_axis_1e-16_ohm_m2": 37.4, "resistivity_times_mean_free_path_along_worst_axis_1e-16_ohm_m2": 53.2}, "structure": {"cell": {"a": 19.017, "b": 4.362, "c": 8.764, "beta": 103.14}, "sites": [["La", "4i", 0.1688, 0, 0.0803], ["La", "4i", 0.1733, 0, 0.5922], ["La", "4i", 0.4974, 0, 0.2324], ["As", "2a", 0, 0, 0], ["As", "4i", 0.336, 0, 0.667], ["P", "4i", 0.3329, 0, 0.1663], ["Te", "2c", 0, 0, 0.5]], "relaxed_in": "r²SCAN+rVV10", "starting_structure": "a calculated one from the Alexandria database"}, "ground_state": {"method": "r²SCAN+rVV10", "program": "dft", "energy_above_hull_meV_per_atom": 12, "magnetic_order": "none"}, "notes_on_the_results": {"notes": ["The plasma frequency is 2.91 eV along b, 2.74 at 2° from the normal to the ab plane and 2.42 at 2° from a, with a root mean square of 2.70. On their own k-mesh, these sums have 0.21 states per eV and atom at the Fermi level.", "The resistivity times λ is 37.4 × 10⁻¹⁶ Ω m² along b, 41.1 at 4° from the normal to the ab plane and 53.2 at 4° from a, with a harmonic mean of 42.9."]}, "run_times": {"this_property": ["r²SCAN+rVV10 single point with band energies, 5 runs (12 atoms, 144 k-points): from 25 s (bands at 69 k-points) to 38 s (bands at 457 k-points) on 16 vCPUs (AMD EPYC), summing to 2.6 min.", "BoltzTraP2, band interpolation and Boltzmann transport, 3 runs (12 atoms, 2 bands): from 3 s (69 irreducible k-points) to 4 s (457 irreducible k-points) on 4 vCPUs (AMD EPYC), summing to 11 s.", "Together these used 43 vCPU-minutes."]}}